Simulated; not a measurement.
{"formula": "C6H9NO6", "space_group": "Cc", "property": "band gap", "method": {"name": "HSE06, without phonons or spin–orbit coupling, but for the values that name the coupling", "program": "dft", "known_error": "In our tests on crystals of molecules or rare-gas atoms, HSE06's gap was 2 to 4.6 eV narrower than our G₀W₀'s and 3.8 narrower than one measured band gap, though 0.3 above one edge of absorption."}, "notes": ["Coordinates of k are in the reciprocal axes of the conventional cell."], "structure": {"cell": {"a": 7.758, "b": 18.551, "c": 6.379, "beta": 127.77}, "sites": [["C", "4a", 0, 0.051, 0], ["C", "4a", -0.0124, 0.3421, 0.1677], ["C", "4a", 0.1729, 0.3676, 0.9638], ["C", "4a", 0.2173, 0.2886, 0.9587], ["C", "4a", 0.375, 0.3807, 0.4514], ["C", "4a", 0.3792, 0.1102, 0.7496], ["H", "4a", 0.0164, 0.382, 0.7771], ["H", "4a", 0.0614, 0.2951, 0.2952], ["H", "4a", 0.1143, 0.4378, 0.1623], ["H", "4a", 0.2247, 0.2154, 0.7507], ["H", "4a", 0.2882, 0.0089, 0.2502], ["H", "4a", 0.3, 0.4012, 0.9887], ["H", "4a", 0.3463, 0.3779, 0.5987], ["H", "4a", 0.3666, 0.1756, 0.4642], ["H", "4a", 0.4637, 0.3329, 0.4671], ["O", "4a", 0.2023, 0.0563, 0.2118], ["O", "4a", 0.2118, 0.2721, 0.7554], ["O", "4a", 0.2307, 0.138, 0.7475], ["O", "4a", 0.2523, 0.2459, 0.1262], ["O", "4a", 0.4138, 0.4986, 0.8561], ["O", "4a", 0.4458, 0.0463, 0.8107], ["N", "4a", 0.1596, 0.3842, 0.1826]], "relaxed_in": "r²SCAN+rVV10", "starting_structure": "a measured one from the Crystallography Open Database"}, "values": {"band_gap_eV": 6.69, "gap_type": "indirect, but nearly direct", "valence_top_at": "zone-boundary point k = (0.5, 0.5, 0)", "conduction_bottom_at": "Γ", "least_direct_gap_eV": 6.71, "least_direct_gap_at": "Γ", "band_gap_with_spin_orbit_eV": 6.69}, "ground_state": {"method": "r²SCAN+rVV10", "program": "dft", "energy_above_hull_meV_per_atom": 154, "band_gap_eV": 5.34, "magnetic_order": "none"}, "notes_on_the_results": {"notes": ["Spin–orbit coupling doesn't change the gap in r²SCAN on this structure, and so is taken not to change HSE06's."]}, "run_times": {"this_property": ["HSE06 single point with band energies (44 atoms, 15 k-points, bands at 5 k-points): 24 s on 16 vCPUs (AMD EPYC).", "r²SCAN single point (44 atoms, 32 k-points): 10 s on 4 vCPUs (AMD EPYC).", "r²SCAN single point (44 atoms, 96 k-points): 15 s on 16 vCPUs (AMD EPYC).", "r²SCAN single point with band energies, 2 runs (44 atoms, 32 k-points): 10 s (bands at 13 k-points) and 17 s (bands at 55 k-points) on 16 vCPUs (AMD EPYC).", "r²SCAN+SOC single point with band energies (44 atoms, 32 k-points, with a search for the band edges over many further k-points): 89 s on 16 vCPUs (AMD EPYC).", "Together these used 42 vCPU-minutes.", "Of these, the runs added for a study of the band edges with spin–orbit coupling (methods run: r²SCAN, r²SCAN+SOC) used 36 vCPU-minutes.", "A calculation may also rest on runs that weren't added for it."]}}